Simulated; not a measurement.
{"formula": "Na3La3UTe8", "space_group": "R-3m", "property": "magnetic ordering temperature, exchange couplings and magnons", "method": {"name": "r²SCAN+rVV10 fit to collinear orders' energies, with a classical Monte Carlo", "program": "The DFT code and UppASD 6.0.2", "known_error": "Our tests had too few crystals with such spins to give its error."}, "notes": ["These values belong to the calculated collinear order, which may well not be the real one, and another order would have others.", "The couplings are from the energies of collinear orders, with the relaxed crystal held. 6 runs were made, in cells of up to 30 atoms. The k-meshes have 24 to 25 points. The order's distortion, which is averaged out of the structure, is left out of these runs too. It lowers the calculated order, so the model can understate that order's stability and its ordering temperature.", "The Curie–Weiss temperature is much rougher than an ordering temperature, and can have the wrong sign where couplings compete.", "With the same couplings, quantum spins S would have mean-field and Curie–Weiss temperatures (S + 1)/S times as large as these classical ones.", "The remaining notes are on the crystal's structure and ground state.", "A partly filled 5f shell has several states in r²SCAN, and a calculation can end in one that is up to 0.1 eV per atom above the lowest, with another gap and another ranking of the magnetic orders.", "The ground state's moments on uranium are the spins alone, without the orbital moments that spin–orbit coupling brings. The real moments on uranium, and their order, may be quite different, or they may vanish.", "r²SCAN+rVV10 can choose the wrong magnetic order, or give one to a crystal that really has none."], "caution": "Some of these results are doubtful; see the notes after them.", "structure": {"cell": {"a": 9.186, "c": 22.03}, "sites": [["Na", "9d", 0.5, 0, 0.5], ["La", "9e", 0.5, 0, 0], ["U", "3a", 0, 0, 0], ["Te", "6c", 0, 0, 0.2507], ["Te", "18h", 0.1605, 0.8395, 0.0794]], "relaxed_in": "r²SCAN+rVV10", "starting_structure": "a calculated one from the Alexandria database"}, "values": {"curie_temperature_K": null}, "ground_state": {"method": "r²SCAN+rVV10", "program": "dft", "energy_above_hull_meV_per_atom": 38, "magnetic_order": "ferromagnetic", "kind_of_order_is_decided_in_this_method": false}, "notes_on_the_results": {"notes": ["Those differ slightly, which adds to the error of any difference between the runs, and can by itself fail a check.", "Because of the f moments of U, none of the figures below is given as a value.", "They are fitted to E = −Σ J e·e over pairs of unit vectors, so a positive J favours parallel spins. There are 2 couplings, out to 9.2 Å, which take in those of longer bonds. Of the couplings, 1 is too small to tell from none, and taken as none. The fit misses the energies by 0.96 meV per spin, where those energies span 34 meV per spin. So large a misfit could hide weak couplings that matter, so the results are rough. The spins are U 2.0 μB, by the orders' net moments. Spin–orbit coupling is left out, and the functional describes the f moments of U badly, so what follows may be far from the truth.", "The chief couplings in meV, each with the first atom's number of such neighbours: U–U +8.1 (6 at 9.19 Å).", "All of one atom's couplings add up to: U +48.8 meV.", "In the model this order is stable against every small turn, so no spiral, canting or other order lies lower.", "In a classical Monte Carlo (UppASD) it orders at 91 K, against 189 K in mean field. In one direction its order has next to no stiffness, since its layers or chains are hardly coupled or since couplings cancel, and a lone layer or chain of such spins never quite orders. So the Monte Carlo's figure is only an estimate: the temperature at which the order spreads across the finite sample that was simulated, or across one of its layers. Whether and where the real crystal orders would depend on its anisotropy and on quantum fluctuations, which are left out. The Curie–Weiss temperature is +189 K for these classical spins.", "Magnons, by UppASD's linear spin-wave theory without anisotropy: their band is 73 meV wide, and the long waves depend too much on distant couplings to be settled.", "The remaining notes are on the crystal's structure and ground state.", "The magnetic order is undecided, since the lowest states are too close to rank with confidence.", "A distortion to a lower symmetry shifts atoms by up to 0.01 Å, which is averaged out in the structure that is given.", "In r²SCAN+rVV10, a gap as narrow as this crystal's is often half the real one, or less."]}, "run_times": {"this_property": ["r²SCAN+rVV10 single point, 4 runs (30 atoms, 24 k-points, spin-polarised): 15 to 82 s each on 16 vCPUs, summing to 2.5 min.", "r²SCAN+rVV10 single point, 2 runs (30 atoms, 25 k-points, spin-polarised): 43 s to 2.8 min each on 16 vCPUs.", "UppASD, classical Heisenberg Monte Carlo temperature scan with the model's ground state and spin waves (1 spin and 3 couplings per cell, supercells of some thousands of spins): 24 s on 16 vCPUs (AMD EPYC).", "Together these used 1.7 vCPU-hours."]}}